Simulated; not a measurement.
{"formula": "Au4GaBi2Sb", "space_group": "P2/m", "property": "optical response and colour of a metal", "method": {"name": "r²SCAN", "program": "dft", "known_error": "In our tests on 21 metals, its reflectance near 633 nm missed the measured one by 4 percentage points in the median, but by 19 to 28 in copper, TiN and AuAl₂, and in an earlier test by 38 in VN."}, "notes": ["The spectrum is that of independent particles, without local fields or spin–orbit coupling. The free electrons' damping isn't calculated, but taken as 0.1 eV. The transitions between bands are smeared by 0.1 eV, and their lifetimes, which would smooth peaks and dips, are left out.", "A reflectance is a flat surface's at normal incidence, and the colour is that of its mirror reflection in daylight. They and ε are means over polarisations. The film is free-standing and has that mean ε, and the sunlight is AM1.5G. The sphere is far smaller than the wavelength, and a value for a range is a mean over photon energy.", "r²SCAN puts the filled d bands of Au too high, so any transitions from them begin too low, in a true metal by some tenths of an eV.", "The lowest plasmon is taken as the first energy at which ε₁ rises through zero with an ε₂ under 2, or under 5 if that zero is sharp. The strongest peak of energy loss can lie far higher. Over 8 eV ε₁ often grazes zero, so the plasmon can be many eV wide, and another zero could have counted. Its energy hasn't been tested against measurement."], "structure": {"cell": {"a": 6.85, "b": 4.168, "c": 6.978, "beta": 111.63}, "sites": [["Au", "2m", 0.2239, 0, 0.7509], ["Au", "2n", 0.21, 0.5, 0.2223], ["Ga", "1a", 0, 0, 0], ["Bi", "1e", 0.5, 0.5, 0], ["Bi", "1g", 0.5, 0, 0.5], ["Sb", "1f", 0, 0.5, 0.5]], "relaxed_in": "r²SCAN", "starting_structure": "a calculated one from the Alexandria database"}, "values": {"unscreened_plasma_energy_of_free_electrons_eV": 7.34, "least_unscreened_plasma_energy_over_polarisations_eV": 6.85, "polarisation_of_plasmon_and_onset": "in the direction in which the crystal conducts best", "lowest_plasmon_eV": 9.88, "interband_onset_eV": null, "reflectance_percent": {"450 nm": 81, "550 nm": 79, "633 nm": 80, "650 nm": 80}, "permittivity_at_633_nm": {"ε1": -27, "ε2": 22}, "interband_ε2": {"0.5 eV": 165, "0.75 eV": 95, "1 eV": 51, "1.25 eV": 36, "1.5 eV": 30, "2 eV": 21, "3 eV": 7.2, "5 eV": 3.4}, "plasmonic_quality_−ε1/ε2_at_633_nm": 1.2, "colour_CIELAB": {"L*": 91, "a*": 2, "b*": -1, "C*": 2}, "sunlight_absorbed_by_an_opaque_piece_percent": 17, "daylight_through_a_10_nm_film_percent": 16, "width_of_hyperbolic_range_eV": 0.0, "absorption_of_a_small_sphere_in_water_um2_per_um3": {"400 to 700 nm": 7.6, "700 to 1350 nm": 1.8}, "mean_interband_ε2_from_800_to_2500_nm": 68}, "ground_state": {"method": "r²SCAN", "program": "dft", "energy_above_hull_meV_per_atom": 60, "magnetic_order": "none"}, "notes_on_the_results": {"notes": ["The free electrons' plasma energy is 7.34 eV (7.9 along b, 7.2 at 42° from c and 6.9 at 20° from a). The plasmon is given for light polarised in the direction in which the crystal conducts best. With the transitions between bands, the lowest plasmon lies at 9.88 eV, where that polarisation's ε₁ rises through zero and ε₂, with the free electrons' part, is 1.2.", "For light polarised in the direction in which the crystal conducts best, the ε₂ of the transitions between bands is already over 1 at 0.3 eV, the lowest energy that is looked at, so no onset is given. A clear window, in which it stays under 1 just above the plasmon, is looked for only where the plasmon lies under 5 eV.", "At 633 nm, depending on the polarisation, the reflectance runs from 79 to 83%, a contrast of 4 points.", "The absorption of a small sphere of it in water has no strong, clear peak between 0.5 and 5 eV, but rises to 155 μm² per μm³ by 5 eV. The sphere's plasmon needs ε₁ near −3.5 and a small ε₂."]}, "run_times": {"this_property": ["r²SCAN single point with independent-particle optics (8 atoms, 336 k-points, 168-point k-mesh for the optics, 123 bands, k·p interpolation between the k-points): 2.2 min on 4 vCPUs (AMD EPYC)."]}}